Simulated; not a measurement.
{"formula": "Mg7Ni2In2", "space_group": "Immm", "property": "relaxed structure and formation energy", "method": {"name": "r²SCAN", "program": "dft", "known_error": "On alloys and other crystals with few anions or none in our tests, it missed measured formation enthalpies by 0.05 eV per atom and volumes by 1.5% on average. Its competing phases and elements may have used any of our builds. Put on one zero, their energies agreed within 0.13 meV per atom in nine of ten, but about one magnetic run in fifty ended in another state."}, "notes": ["A learned potential took the relaxation's first steps, and DFT finished it. No distortion of lower symmetry was looked for, except any that an order of spins or orbitals brings, so the crystal may be unstable against one.", "The hull is built from a list of measured and predicted phases of these elements, in the same method. Most of those were relaxed by a learned potential and then loosely by DFT, which in a few left the potential's cell as it was.", "In our tests the cohesive energies of 22 transition metals missed by 0.4 eV per atom on average, and a compound carries its elements' errors in proportion.", "The states at the Fermi level are averaged over about 0.1 eV.", "A label such as Mg1 counts that element's sites, in the structure's order.", "The formation energy is relative to hcp Mg, ferromagnetic fcc Ni and tetragonal In.", "Our list of phases has no other structure of this formula, so none was compared."], "structure": {"cell": {"a": 4.528, "b": 8.779, "c": 10.636}, "sites": [["Mg", "2a", 0, 0, 0], ["Mg", "4j", 0.5, 0, 0.1517], ["Mg", "8l", 0, 0.2721, 0.1429], ["Ni", "4h", 0, 0.2597, 0.5], ["In", "4i", 0, 0, 0.3562]], "relaxed_in": "r²SCAN", "before_relaxation": {"source": "a calculated one from the Alexandria database", "space_group": "Immm", "cell": {"a": 4.537, "b": 8.835, "c": 10.81}, "sites": [["Mg", "2a", 0, 0, 0], ["Mg", "4j", 0.5, 0, 0.1541], ["Mg", "8l", 0, 0.2726, 0.1418], ["Ni", "4h", 0, 0.2628, 0.5], ["In", "4i", 0, 0, 0.3559]]}}, "values": {"formation_energy_eV_per_atom": -0.08, "energy_above_hull_meV_per_atom": 60, "cohesive_energy_eV_per_atom": 2.45, "band_gap_eV": 0.0, "states_at_fermi_level_per_eV_per_atom": 0.31, "unenhanced_sommerfeld_coefficient_mJ_per_K2_per_mol_of_atoms": 0.74, "density_g_per_cm3": 4.06, "volume_Å3_per_atom": 19.22, "magnetic_order": "none", "dimensions_of_bonding": 3, "is_polar": false, "nearest_neighbours_Å": {"Mg–Ni": 2.66, "Ni–In": 2.75, "Mg–Mg": 2.78}, "neighbours": {"Mg1": "8 Mg (4 at 2.78 and 4 at 2.83 Å) and 4 Ni at 3.09 Å [distorted cuboctahedron]", "Mg2": "2 Ni at 2.66 Å, 9 Mg at 2.78 to 3.29 Å and 2 In at 3.14 Å", "Mg3": "2 Ni at 2.74 Å, 7 Mg at 2.83 to 3.29 Å and 3 In (2 at 3.02 and 1 at 3.29 Å)", "Ni": "8 Mg (2 at 2.66, 4 at 2.74 and 2 at 3.09 Å) and 2 In at 2.75 Å", "In": "2 Ni at 2.75 Å (112° apart), 8 Mg (4 at 3.02, 2 at 3.14 and 2 at 3.29 Å) and 1 In at 3.06 Å"}, "lowest_mixture_of_other_formulas": [{"formula": "Mg4NiIn", "space_group": "Immm", "share_of_atoms": 0.909, "formation_energy_eV_per_atom": -0.132, "structure_is_from": "Alexandria"}, {"formula": "MgNiIn", "space_group": "Fddd", "share_of_atoms": 0.091, "formation_energy_eV_per_atom": -0.218, "structure_is_from": "Alexandria"}], "energy_above_that_mixture_meV_per_atom": 60}, "notes_on_the_results": {"notes": ["No lower state came from starting with parallel or opposed spins."]}, "run_times": {"relaxation_and_ground_state": ["The learned potential PET-OMat, first guess at the structure, which DFT may not use (11 atoms): 10 s on 4 vCPUs (AMD EPYC).", "r²SCAN single point, 8 runs (11 atoms): from 11 s (160 k-points, light settings) to 31 s (160 k-points, spin-polarised, light settings) on 4 vCPUs (AMD EPYC), summing to 2.5 min.", "r²SCAN single point, 4 runs (22 atoms, spin-polarised, light settings): from 11 s (96 k-points) to 14 s (80 k-points) on 16 vCPUs (AMD EPYC), summing to 50 s.", "r²SCAN relaxation, 2 runs (11 atoms): 13 s (288 k-points, 6 steps) and 13 s (432 k-points, 5 steps) on 16 vCPUs (AMD EPYC).", "r²SCAN single point with band energies (11 atoms, 288 k-points, bands at 192 k-points): 13 s on 16 vCPUs (AMD EPYC).", "Together these used 34 vCPU-minutes."]}}